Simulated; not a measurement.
{"formula": "Sr4FeSbO8", "space_group": "Cmmm", "property": "refractive index and optical absorption", "method": {"name": "r²SCAN+U by independent particles, moved to HSE06's gap, without excitons, local fields, phonons or spin–orbit coupling", "program": "dft", "known_error": "We have no test on magnets, and in our tests on 54 other crystals with direct gaps over 1.2 eV, it missed the refractive index measured below the gap by 3% on average."}, "notes": ["In a magnet one shift for all transitions is crude, and those within an ion's own shell, which colour many such crystals, are missing. If p, d or f levels of Sb form a band edge, spin–orbit coupling mixes them, which can brighten a weak or forbidden transition, though not one that parity forbids, and can shrink the spread between polarisations.", "The onsets share the error of HSE06's gap. In our tests on 44 magnetic insulators of 3d metals, HSE06 missed the measured gap, mostly an edge of absorption, by 0.7 eV on average, and was usually too wide.", "The remaining notes are on the crystal's structure and ground state.", "In our tests on oxides, the gap in r²SCAN with a U missed measured ones by 0.5 eV on average, and was about as often too wide as too narrow.", "r²SCAN+U can choose the wrong magnetic order, or give one to a crystal that really has none."], "caution": "Some of these results are doubtful; see the notes after them.", "structure": {"cell": {"a": 5.604, "b": 12.591, "c": 5.602}, "sites": [["Sr", "4i", 0, 0.3529, 0], ["Sr", "4j", 0, 0.1445, 0.5], ["Fe", "2a", 0, 0, 0], ["Sb", "2c", 0.5, 0, 0.5], ["O", "4i", 0, 0.161, 0], ["O", "4j", 0, 0.3404, 0.5], ["O", "8o", 0.2523, 0, 0.2543]], "relaxed_in": "r²SCAN+U (U = 2.5 eV on Fe)", "starting_structure": "a guess, made by putting other elements into another crystal's structure, and relaxing or resizing it with learned potentials"}, "values": {"refractive_index_at_long_wavelengths": 1.91, "electronic_permittivity": 3.66, "refractive_index_at_589_nm": 1.96, "refractive_index_at_589_nm_by_polarisation": {"along a": 1.94, "along b": 1.99, "along c": 1.94}, "birefringence_at_long_wavelengths": 0.042, "birefringence_at_589_nm": 0.049, "abbe_number": 30, "onset_of_direct_absorption_at_1_per_μm_eV": 3.7, "onset_above_band_gap_eV": 0.07, "onset_of_direct_absorption_at_10_per_μm_eV": 4.59, "direct_absorption_at_589_nm_per_μm": 0, "efficiency_of_an_ideal_solar_cell_0.5_μm_thick_by_direct_absorption_percent": 0.4}, "ground_state": {"method": "r²SCAN+U", "program": "dft", "energy_above_hull_meV_per_atom": 0, "magnetic_order": "antiferromagnetic"}, "notes_on_the_results": {"notes": ["Every transition is moved up by 1.11 eV, which makes the least direct gap 3.69 eV, as in HSE06. The band gap in HSE06 is 3.63 eV, and without phonons nothing is absorbed between the two.", "The transition across r²SCAN+U's least direct gap is weak: its Kane energy 2|p|²/m is 0.04 eV, as a mean over polarisations (0.08 along a, 0.01 along b and 0.03 along c). No transition at that point up to 3.0 eV higher has a mean Kane energy of 1 eV.", "Some polarisation reaches 1 per μm at 3.69 eV, and each has done so by 3.95 eV. But they don't all reach it at once until 4.36 eV. By axis, it is first reached at 3.69 eV along a, 4.36 eV along b and 3.70 eV along c.", "Up to 11 eV, the mean ε₂, smoothed, has peaks of 1.7 at 4.8 eV, 2.3 at 5.6 eV, 3.1 at 7.8 eV and 4.3 at 10.8 eV.", "The order of its spins splits polarisations that the given structure makes alike, so the spread of the onsets is unsure, and the birefringence may owe something to that order."]}, "run_times": {"this_property": ["HSE06 single point with band energies (28 atoms, 18 k-points, bands at 4 k-points, spin-polarised): 66 s on 16 vCPUs (AMD EPYC).", "r²SCAN+U single point with independent-particle optics, 2 runs (28 atoms, 128 k-points, spin-polarised): 50 s (1 k-point for the optics, 95 empty bands) and 45 min (135 empty bands) on 16 vCPUs (AMD EPYC).", "Together these used 13 vCPU-hours."]}}